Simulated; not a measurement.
{"formula": "AgMnAsS3", "space_group": "P4_322", "property": "effective masses", "method": {"name": "r²SCAN without spin–orbit coupling or phonons, as the bare bands' conductivity masses, averaged over each edge's carriers at 300 K", "program": "The DFT code and BoltzTraP2 26.3.1", "known_error": "We have no test on magnets, whose masses depend strongly on the functional."}, "notes": ["A carrier's mass is the harmonic mean over directions.", "The distance to the next band is the least at one k-point, among the states within 0.1 eV of the edge.", "The moments are held in their order, which a real crystal may have lost at 300 K. Another order, even of nearly the same energy, can halve or double a heavy mass.", "The remaining notes are on the crystal's structure and ground state.", "r²SCAN can choose the wrong magnetic order, or give one to a crystal that really has none."], "caution": "The crystal's structure or ground state is in some doubt; see the notes after the results.", "values": {"electron_mass_mₑ": 0.56, "electron_masses_by_direction_mₑ": {"in the ab plane": 0.38, "along c": 13}, "electron_density_of_states_mass_mₑ": 0.99, "effective_density_of_conduction_states_at_300_K_per_cm3": 2.5e+19, "distance_to_the_next_conduction_band_of_its_spin_eV": 0.0, "hole_mass_mₑ": 1.2, "hole_masses_by_direction_mₑ": {"in the ab plane": 0.82, "along c": 7.3}, "hole_density_of_states_mass_mₑ": 2.0, "effective_density_of_valence_states_at_300_K_per_cm3": 7e+19, "distance_to_the_next_valence_band_of_its_spin_eV": 0.0}, "structure": {"cell": {"a": 5.38, "c": 32.871}, "sites": [["Ag", "8d", 0.2272, 0.2574, 0.4678], ["Mn", "4c", 0.2904, 0.2904, 0.625], ["Mn", "4c", 0.7922, 0.7922, 0.625], ["As", "8d", 0.2376, 0.2574, 0.3], ["S", "8d", 0.1607, 0.2085, 0.0497], ["S", "8d", 0.1947, 0.3068, 0.3698], ["S", "8d", 0.2926, 0.3426, 0.5491]], "relaxed_in": "r²SCAN", "starting_structure": "a calculated one from the Materials Cloud three-dimensional crystals database, as copied in the data set Massive Atomic Diversity"}, "ground_state": {"method": "r²SCAN", "program": "dft", "energy_above_hull_meV_per_atom": 21, "magnetic_order": "antiferromagnetic"}, "notes_on_the_results": {"notes": ["The magnetic cell is twice as large as the crystal's primitive cell. That folds the bands, so the next band can be the same one, brought from another wavevector.", "The remaining notes are on the crystal's structure and ground state.", "Without a U, the gap in r²SCAN of a compound with moments on an open d shell can be several times too narrow."]}, "run_times": {"this_property": ["r²SCAN single point with band energies, 14 runs (96 atoms, 32 k-points, spin-polarised): from 2.6 min (bands at 9 k-points) to 26 min (bands at 80 k-points) on 16 vCPUs, summing to 3.6 h.", "BoltzTraP2, band interpolation and Boltzmann transport (96 atoms, 58 bands, 306 irreducible k-points): 11 s on 4 vCPUs (AMD EPYC).", "Together these used 58 vCPU-hours."]}}